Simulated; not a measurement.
{"material": "monolayer MoSe₂ on Ru(0001)", "family": "contacts to monolayer semiconductors", "design": {"channel": "MoSe2", "contact": "Ru", "face": null}, "system": "monolayer MoSe₂ on Ru(0001)", "channel": "MoSe₂", "contact": "Ru", "contact_structure": "hcp", "contact_face": "(0001)", "method": "One unstrained sheet on a slab of the contact, relaxed in r²SCAN+rVV10 by our DFT code, with 0.1 eV of Gaussian smearing, from a structure that the learned potential PET-MAD had chosen and relaxed. The free sheet's HSE06 band edges, with spin–orbit shifts from r²SCAN in VASP, are placed by the electrostatic potential at the sheet's innermost atoms. The values are the cells' weighted mean.", "check_against_measurements": {"summary": "Against published spectra of 18 monolayers on clean conductors (such as those of Bruix et al.), hole barriers were 0.20 eV off (root mean square, and 0.64 at worst), and the change from one channel to another 0.13 eV off, while three monolayer transistors' electron barriers (Xing et al. and Liu et al.) were 0.16 to 0.63 eV under the calculated ones. The change from one contact to another is much less sure: in those spectra it was 0.23 eV off, no better than predicting no change (0.20), and in devices, mostly of thicker flakes that were calculated as one sheet, it was 0.34 eV off against 0.42, a gain that rests on one laboratory's series, with only 5 of 14 large calculated changes measured at half their size or more. One more measured contact gave no result, as its relaxation didn't settle. A later comparison, with one spectrum each of MoSSe, WSSe, PtTe₂, phosphorene, arsenene and PbI₂ (such as that of Sakano et al.), was worse: their hole barriers were 0.38 eV off (0.73 for phosphorene), and a change of channel 0.41 eV, against 0.73 for predicting none. Beyond those, only the dichalcogenides of Mo and W, PtSe₂, InSe and GaSe were compared. The other properties, the metallic compounds and most of the other contacts weren't.", "properties": {"electron barrier": {"bar": "missed, with an error of 0.23 eV in a change of contact in spectra, against 0.20 for predicting no change, though it met the bar in devices and, over all the spectra, for a change of channel", "least_change_taken_as_resolved": "0.45 eV"}, "hole barrier": {"bar": "missed, with an error of 0.23 eV in a change of contact in spectra, against 0.20 for predicting no change, though it met the bar in devices and, over all the spectra, for a change of channel", "least_change_taken_as_resolved": "0.45 eV"}}, "failed": {"a barrier's change between two contacts, against spectra": "an error in a change of 0.23 eV, against a bar of 0.40 and 0.20 for predicting no change, though it beat that against devices"}}, "limits": "This is an ideal, clean and static contact to an undoped sheet, unlike a metal that is evaporated straight onto one. The free sheet's edges are moved rigidly, which leaves out the contact's screening of the gap and the mixing of their states. Barriers read from transistors can be far lower. Only Fe, Co and Ni have spin, and no charge density wave is looked for. The sheet can shift one thin slab's work function by up to about 0.3 eV.", "caution": "Some of these results are doubtful; see the notes after them.", "definitions": "The electron barrier is the sheet's conduction edge less the Fermi level, and the hole barrier the Fermi level less its valence edge. The spacing is between the two facing planes of atoms. The work of separation parts the two without letting either relax.", "free_sheet": {"lattice_A": [3.304, 3.304], "ionisation_energy_eV": 5.622, "electron_affinity_eV": 3.817}, "values": {"electron_barrier_eV": 0.816, "hole_barrier_eV": 0.989, "work_function_of_slab_underside_eV": 5.07, "vacuum_level_change_on_adding_sheet_eV": -0.492, "rigid_work_of_separation_J_per_m2": 1.489, "spacing_between_outer_planes_A": 2.401}, "cells": [{"contact_thickness": "5 planes", "contact_strains": [0.0195, 0.0195], "area_A2": 85.07, "weight": 0.5, "values": {"electron_barrier_eV": 0.827, "hole_barrier_eV": 0.979, "work_function_of_slab_underside_eV": 5.055, "vacuum_level_change_on_adding_sheet_eV": -0.467, "rigid_work_of_separation_J_per_m2": 1.514, "spacing_between_outer_planes_A": 2.393}, "largest_force_eV_per_A": 0.015, "structure_from_learned_potential": {"cell_A": [[9.911, 0.0, 0.0], [-4.955, 8.583, 0.0], [0.0, 0.0, 28.153]], "symbols": ["Mo", "Se", "Se", "Mo", "Se", "Se", "Mo", "Se", "Se", "Mo", "Se", "Se", "Mo", "Se", "Se", "Mo", "Se", "Se", "Mo", "Se", "Se", "Mo", "Se", "Se", "Mo", "Se", "Se", "Ru", "Ru", "Ru", "Ru", "Ru", "Ru", "Ru", "Ru", "Ru", "Ru", "Ru", "Ru", "Ru", "Ru", "Ru", "Ru", "Ru", "Ru", "Ru", "Ru", "Ru", "Ru", "Ru", "Ru", "Ru", "Ru", "Ru", "Ru", "Ru", "Ru", "Ru", "Ru", "Ru", "Ru", "Ru", "Ru", "Ru", "Ru", "Ru", "Ru", "Ru", "Ru", "Ru", "Ru", "Ru", "Ru", "Ru", "Ru", "Ru", "Ru", "Ru", "Ru", "Ru", "Ru", "Ru", "Ru", "Ru", "Ru", "Ru", "Ru", "Ru", "Ru", "Ru", "Ru", "Ru"], "positions_A": [[-0.341, 1.044, 19.45], [-0.332, 2.943, 21.112], [-0.273, 2.937, 17.764], [-1.957, 3.929, 19.445], [-1.972, 5.837, 21.082], [-1.964, 5.818, 17.705], [-3.639, 6.785, 19.441], [-3.63, 8.69, 21.085], [-3.67, 8.677, 17.718], [2.979, 1.061, 19.428], [2.996, 2.937, 21.14], [3.023, 3.007, 17.831], [1.342, 3.899, 19.496], [1.289, 5.821, 21.138], [1.348, 5.772, 17.829], [-0.327, 6.78, 19.426], [-0.334, 8.688, 21.077], [-0.316, 8.72, 17.694], [6.268, 1.077, 19.446], [6.312, 2.978, 21.115], [6.281, 3.034, 17.786], [4.64, 3.949, 19.504], [4.64, 5.858, 21.153], [4.579, 5.843, 17.838], [2.953, 6.775, 19.504], [2.951, 8.707, 21.118], [2.926, 8.657, 17.784], [0.035, -0.011, 15.348], [2.642, 0.644, 15.338], [0.726, 2.654, 15.352], [-1.145, 4.646, 15.344], [-3.014, 6.578, 15.342], [5.314, 1.304, 15.347], [3.398, 3.28, 15.374], [1.519, 5.321, 15.373], [-0.376, 7.296, 15.337], [8.007, 1.979, 15.319], [6.106, 3.918, 15.357], [4.228, 5.929, 15.378], [2.319, 7.954, 15.357], [-0.381, 1.541, 13.312], [2.287, 2.201, 13.312], [0.381, 4.182, 13.312], [-1.525, 6.162, 13.312], [-3.431, 8.143, 13.312], [4.956, 2.861, 13.312], [3.05, 4.842, 13.312], [1.144, 6.822, 13.312], [4.193, 0.22, 13.312], [7.624, 3.521, 13.312], [5.718, 5.502, 13.312], [3.812, 7.483, 13.312], [6.862, 0.88, 13.312], [0.0, 0.0, 11.173], [2.668, 0.66, 11.173], [0.762, 2.641, 11.173], [-1.144, 4.622, 11.173], [-3.05, 6.602, 11.173], [5.337, 1.32, 11.173], [3.431, 3.301, 11.173], [1.525, 5.282, 11.173], [-0.381, 7.263, 11.173], [8.005, 1.981, 11.173], [6.099, 3.962, 11.173], [4.193, 5.942, 11.173], [2.287, 7.923, 11.173], [-0.381, 1.541, 9.036], [2.287, 2.201, 9.036], [0.381, 4.182, 9.036], [-1.525, 6.162, 9.036], [-3.431, 8.143, 9.036], [4.956, 2.861, 9.036], [3.05, 4.842, 9.036], [1.144, 6.822, 9.036], [4.193, 0.22, 9.036], [7.624, 3.521, 9.036], [5.718, 5.502, 9.036], [3.812, 7.483, 9.036], [6.862, 0.88, 9.036], [0.0, 0.0, 7.0], [2.668, 0.66, 7.0], [0.762, 2.641, 7.0], [-1.144, 4.622, 7.0], [-3.05, 6.602, 7.0], [5.337, 1.32, 7.0], [3.431, 3.301, 7.0], [1.525, 5.282, 7.0], [-0.381, 7.263, 7.0], [8.005, 1.981, 7.0], [6.099, 3.962, 7.0], [4.193, 5.942, 7.0], [2.287, 7.923, 7.0]]}, "structure_after_dft": {"cell_A": [[9.911, 0.0, 0.0], [-4.955, 8.583, 0.0], [0.0, 0.0, 28.153]], "symbols": ["Mo", "Se", "Se", "Mo", "Se", "Se", "Mo", "Se", "Se", "Mo", "Se", "Se", "Mo", "Se", "Se", "Mo", "Se", "Se", "Mo", "Se", "Se", "Mo", "Se", "Se", "Mo", "Se", "Se", "Ru", "Ru", "Ru", "Ru", "Ru", "Ru", "Ru", "Ru", "Ru", "Ru", "Ru", "Ru", "Ru", "Ru", "Ru", "Ru", "Ru", "Ru", "Ru", "Ru", "Ru", "Ru", "Ru", "Ru", "Ru", "Ru", "Ru", "Ru", "Ru", "Ru", "Ru", "Ru", "Ru", "Ru", "Ru", "Ru", "Ru", "Ru", "Ru", "Ru", "Ru", "Ru", "Ru", "Ru", "Ru", "Ru", "Ru", "Ru", "Ru", "Ru", "Ru", "Ru", "Ru", "Ru", "Ru", "Ru", "Ru", "Ru", "Ru", "Ru", "Ru", "Ru", "Ru", "Ru", "Ru"], "positions_A": [[-0.337, 1.049, 19.406], [-0.332, 2.941, 21.078], [-0.268, 2.936, 17.707], [-1.955, 3.919, 19.404], [-1.966, 5.834, 21.037], [-1.959, 5.806, 17.659], [-3.632, 6.786, 19.399], [-3.623, 8.692, 21.039], [-3.673, 8.679, 17.664], [2.986, 1.062, 19.382], [3.002, 2.929, 21.103], [3.029, 3.013, 17.799], [1.345, 3.893, 19.467], [1.291, 5.822, 21.101], [1.363, 5.766, 17.796], [-0.318, 6.775, 19.38], [-0.324, 8.686, 21.029], [-0.302, 8.723, 17.649], [6.286, 1.078, 19.403], [6.322, 2.971, 21.082], [6.283, 3.037, 17.733], [4.651, 3.944, 19.479], [4.651, 5.861, 21.115], [4.58, 5.835, 17.808], [2.959, 6.779, 19.476], [2.963, 8.713, 21.082], [2.933, 8.651, 17.728], [0.041, -0.034, 15.329], [2.648, 0.618, 15.324], [0.724, 2.658, 15.331], [-1.131, 4.663, 15.329], [-2.996, 6.593, 15.325], [5.281, 1.307, 15.33], [3.393, 3.278, 15.354], [1.516, 5.327, 15.354], [-0.399, 7.31, 15.323], [8.008, 1.981, 15.309], [6.1, 3.916, 15.336], [4.227, 5.931, 15.357], [2.319, 7.954, 15.335], [-0.381, 1.541, 13.304], [2.287, 2.201, 13.304], [0.381, 4.182, 13.304], [-1.525, 6.162, 13.304], [-3.431, 8.143, 13.304], [4.956, 2.861, 13.304], [3.05, 4.842, 13.304], [1.144, 6.822, 13.304], [4.193, 0.22, 13.304], [7.624, 3.521, 13.304], [5.718, 5.502, 13.304], [3.812, 7.483, 13.304], [6.862, 0.88, 13.304], [0.0, 0.0, 11.184], [2.668, 0.66, 11.184], [0.762, 2.641, 11.184], [-1.144, 4.622, 11.184], [-3.05, 6.602, 11.184], [5.337, 1.32, 11.184], [3.431, 3.301, 11.184], [1.525, 5.282, 11.184], [-0.381, 7.263, 11.184], [8.005, 1.981, 11.184], [6.099, 3.962, 11.184], [4.193, 5.942, 11.184], [2.287, 7.923, 11.184], [-0.381, 1.541, 9.06], [2.287, 2.201, 9.06], [0.381, 4.182, 9.06], [-1.525, 6.162, 9.06], [-3.431, 8.143, 9.06], [4.956, 2.861, 9.06], [3.05, 4.842, 9.06], [1.144, 6.822, 9.06], [4.193, 0.22, 9.06], [7.624, 3.521, 9.06], [5.718, 5.502, 9.06], [3.812, 7.483, 9.06], [6.862, 0.88, 9.06], [0.0, 0.0, 7.045], [2.668, 0.66, 7.045], [0.762, 2.641, 7.045], [-1.144, 4.622, 7.045], [-3.05, 6.602, 7.045], [5.337, 1.32, 7.045], [3.431, 3.301, 7.045], [1.525, 5.282, 7.045], [-0.381, 7.263, 7.045], [8.005, 1.981, 7.045], [6.099, 3.962, 7.045], [4.193, 5.942, 7.045], [2.287, 7.923, 7.045]]}}, {"contact_thickness": "6 planes", "contact_strains": [0.0195, 0.0195], "area_A2": 85.07, "weight": 0.5, "values": {"electron_barrier_eV": 0.805, "hole_barrier_eV": 1.0, "work_function_of_slab_underside_eV": 5.085, "vacuum_level_change_on_adding_sheet_eV": -0.516, "rigid_work_of_separation_J_per_m2": 1.464, "spacing_between_outer_planes_A": 2.408}, "largest_force_eV_per_A": 0.012, "structure_from_learned_potential": {"cell_A": [[9.911, 0.0, 0.0], [-4.955, 8.583, 0.0], [0.0, 0.0, 30.273]], "symbols": ["Mo", "Se", "Se", "Mo", "Se", "Se", "Mo", "Se", "Se", "Mo", "Se", "Se", "Mo", "Se", "Se", "Mo", "Se", "Se", "Mo", "Se", "Se", "Mo", "Se", "Se", "Mo", "Se", "Se", "Ru", "Ru", "Ru", "Ru", "Ru", "Ru", "Ru", "Ru", "Ru", "Ru", "Ru", "Ru", "Ru", "Ru", "Ru", "Ru", "Ru", "Ru", "Ru", "Ru", "Ru", "Ru", "Ru", "Ru", "Ru", "Ru", "Ru", "Ru", "Ru", "Ru", "Ru", "Ru", "Ru", "Ru", "Ru", "Ru", "Ru", "Ru", "Ru", "Ru", "Ru", "Ru", "Ru", "Ru", "Ru", "Ru", "Ru", "Ru", "Ru", "Ru", "Ru", "Ru", "Ru", "Ru", "Ru", "Ru", "Ru", "Ru", "Ru", "Ru", "Ru", "Ru", "Ru", "Ru", "Ru", "Ru", "Ru", "Ru", "Ru", "Ru", "Ru", "Ru", "Ru", "Ru", "Ru", "Ru", "Ru", "Ru"], "positions_A": [[-0.343, 1.046, 21.571], [-0.334, 2.945, 23.233], [-0.276, 2.939, 19.884], [-1.96, 3.931, 21.566], [-1.974, 5.839, 23.202], [-1.967, 5.82, 19.826], [-3.641, 6.787, 21.562], [-3.632, 8.691, 23.206], [-3.672, 8.679, 19.839], [2.977, 1.062, 21.548], [2.993, 2.938, 23.26], [3.021, 3.009, 19.951], [1.34, 3.9, 21.616], [1.287, 5.823, 23.259], [1.346, 5.774, 19.949], [-0.329, 6.782, 21.546], [-0.336, 8.689, 23.198], [-0.318, 8.721, 19.814], [6.266, 1.078, 21.566], [6.309, 2.98, 23.236], [6.279, 3.036, 19.907], [4.638, 3.95, 21.624], [4.637, 5.859, 23.273], [4.577, 5.844, 19.958], [2.951, 6.776, 21.624], [2.949, 8.708, 23.239], [2.924, 8.659, 19.905], [0.035, -0.011, 17.467], [2.642, 0.644, 17.457], [0.726, 2.654, 17.47], [-1.144, 4.645, 17.462], [-3.014, 6.578, 17.461], [5.314, 1.304, 17.465], [3.397, 3.28, 17.493], [1.519, 5.321, 17.492], [-0.376, 7.296, 17.456], [8.007, 1.978, 17.438], [6.105, 3.918, 17.476], [4.227, 5.929, 17.497], [2.319, 7.954, 17.476], [-0.381, 1.541, 15.433], [2.287, 2.201, 15.433], [0.381, 4.182, 15.433], [-1.525, 6.162, 15.433], [-3.431, 8.143, 15.433], [4.956, 2.861, 15.433], [3.05, 4.842, 15.433], [1.144, 6.822, 15.433], [4.193, 0.22, 15.433], [7.624, 3.521, 15.433], [5.718, 5.502, 15.433], [3.812, 7.483, 15.433], [6.862, 0.88, 15.433], [0.0, 0.0, 13.283], [2.668, 0.66, 13.283], [0.762, 2.641, 13.283], [-1.144, 4.622, 13.283], [-3.05, 6.602, 13.283], [5.337, 1.32, 13.283], [3.431, 3.301, 13.283], [1.525, 5.282, 13.283], [-0.381, 7.263, 13.283], [8.005, 1.981, 13.283], [6.099, 3.962, 13.283], [4.193, 5.942, 13.283], [2.287, 7.923, 13.283], [-0.381, 1.541, 11.181], [2.287, 2.201, 11.181], [0.381, 4.182, 11.181], [-1.525, 6.162, 11.181], [-3.431, 8.143, 11.181], [4.956, 2.861, 11.181], [3.05, 4.842, 11.181], [1.144, 6.822, 11.181], [4.193, 0.22, 11.181], [7.624, 3.521, 11.181], [5.718, 5.502, 11.181], [3.812, 7.483, 11.181], [6.862, 0.88, 11.181], [0.0, 0.0, 9.035], [2.668, 0.66, 9.035], [0.762, 2.641, 9.035], [-1.144, 4.622, 9.035], [-3.05, 6.602, 9.035], [5.337, 1.32, 9.035], [3.431, 3.301, 9.035], [1.525, 5.282, 9.035], [-0.381, 7.263, 9.035], [8.005, 1.981, 9.035], [6.099, 3.962, 9.035], [4.193, 5.942, 9.035], [2.287, 7.923, 9.035], [-0.381, 1.541, 7.0], [2.287, 2.201, 7.0], [0.381, 4.182, 7.0], [-1.525, 6.162, 7.0], [-3.431, 8.143, 7.0], [4.956, 2.861, 7.0], [3.05, 4.842, 7.0], [1.144, 6.822, 7.0], [4.193, 0.22, 7.0], [7.624, 3.521, 7.0], [5.718, 5.502, 7.0], [3.812, 7.483, 7.0], [6.862, 0.88, 7.0]]}, "structure_after_dft": {"cell_A": [[9.911, 0.0, 0.0], [-4.955, 8.583, 0.0], [0.0, 0.0, 30.273]], "symbols": ["Mo", "Se", "Se", "Mo", "Se", "Se", "Mo", "Se", "Se", "Mo", "Se", "Se", "Mo", "Se", "Se", "Mo", "Se", "Se", "Mo", "Se", "Se", "Mo", "Se", "Se", "Mo", "Se", "Se", "Ru", "Ru", "Ru", "Ru", "Ru", "Ru", "Ru", "Ru", "Ru", "Ru", "Ru", "Ru", "Ru", "Ru", "Ru", "Ru", "Ru", "Ru", "Ru", "Ru", "Ru", "Ru", "Ru", "Ru", "Ru", "Ru", "Ru", "Ru", "Ru", "Ru", "Ru", "Ru", "Ru", "Ru", "Ru", "Ru", "Ru", "Ru", "Ru", "Ru", "Ru", "Ru", "Ru", "Ru", "Ru", "Ru", "Ru", "Ru", "Ru", "Ru", "Ru", "Ru", "Ru", "Ru", "Ru", "Ru", "Ru", "Ru", "Ru", "Ru", "Ru", "Ru", "Ru", "Ru", "Ru", "Ru", "Ru", "Ru", "Ru", "Ru", "Ru", "Ru", "Ru", "Ru", "Ru", "Ru", "Ru", "Ru"], "positions_A": [[-0.338, 1.055, 21.529], [-0.333, 2.948, 23.198], [-0.278, 2.94, 19.827], [-1.96, 3.921, 21.527], [-1.972, 5.838, 23.158], [-1.969, 5.809, 19.78], [-3.633, 6.793, 21.516], [-3.623, 8.697, 23.16], [-3.672, 8.689, 19.785], [2.987, 1.061, 21.5], [2.998, 2.935, 23.213], [3.026, 3.01, 19.909], [1.338, 3.896, 21.576], [1.291, 5.824, 23.211], [1.355, 5.77, 19.907], [-0.325, 6.776, 21.499], [-0.326, 8.686, 23.15], [-0.299, 8.72, 19.77], [6.286, 1.078, 21.525], [6.315, 2.973, 23.201], [6.285, 3.032, 19.851], [4.649, 3.942, 21.586], [4.647, 5.861, 23.223], [4.582, 5.841, 19.918], [2.959, 6.784, 21.584], [2.963, 8.712, 23.201], [2.935, 8.66, 19.845], [0.038, -0.033, 17.43], [2.644, 0.623, 17.426], [0.727, 2.655, 17.432], [-1.131, 4.66, 17.429], [-2.998, 6.588, 17.428], [5.283, 1.309, 17.43], [3.394, 3.28, 17.457], [1.519, 5.325, 17.456], [-0.394, 7.31, 17.425], [8.008, 1.981, 17.415], [6.101, 3.922, 17.437], [4.224, 5.93, 17.459], [2.314, 7.953, 17.435], [-0.381, 1.541, 15.414], [2.287, 2.201, 15.414], [0.381, 4.182, 15.414], [-1.525, 6.162, 15.414], [-3.431, 8.143, 15.414], [4.956, 2.861, 15.414], [3.05, 4.842, 15.414], [1.144, 6.822, 15.414], [4.193, 0.22, 15.414], [7.624, 3.521, 15.414], [5.718, 5.502, 15.414], [3.812, 7.483, 15.414], [6.862, 0.88, 15.414], [0.0, 0.0, 13.305], [2.668, 0.66, 13.305], [0.762, 2.641, 13.305], [-1.144, 4.622, 13.305], [-3.05, 6.602, 13.305], [5.337, 1.32, 13.305], [3.431, 3.301, 13.305], [1.525, 5.282, 13.305], [-0.381, 7.263, 13.305], [8.005, 1.981, 13.305], [6.099, 3.962, 13.305], [4.193, 5.942, 13.305], [2.287, 7.923, 13.305], [-0.381, 1.541, 11.179], [2.287, 2.201, 11.179], [0.381, 4.182, 11.179], [-1.525, 6.162, 11.179], [-3.431, 8.143, 11.179], [4.956, 2.861, 11.179], [3.05, 4.842, 11.179], [1.144, 6.822, 11.179], [4.193, 0.22, 11.179], [7.624, 3.521, 11.179], [5.718, 5.502, 11.179], [3.812, 7.483, 11.179], [6.862, 0.88, 11.179], [0.0, 0.0, 9.07], [2.668, 0.66, 9.07], [0.762, 2.641, 9.07], [-1.144, 4.622, 9.07], [-3.05, 6.602, 9.07], [5.337, 1.32, 9.07], [3.431, 3.301, 9.07], [1.525, 5.282, 9.07], [-0.381, 7.263, 9.07], [8.005, 1.981, 9.07], [6.099, 3.962, 9.07], [4.193, 5.942, 9.07], [2.287, 7.923, 9.07], [-0.381, 1.541, 7.056], [2.287, 2.201, 7.056], [0.381, 4.182, 7.056], [-1.525, 6.162, 7.056], [-3.431, 8.143, 7.056], [4.956, 2.861, 7.056], [3.05, 4.842, 7.056], [1.144, 6.822, 7.056], [4.193, 0.22, 7.056], [7.624, 3.521, 7.056], [5.718, 5.502, 7.056], [3.812, 7.483, 7.056], [6.862, 0.88, 7.056]]}}], "notes_on_the_results": {"notes": ["the sheet is chemically bound, by over 1 J/m², so mixed states may lie in its gap, and the barriers only say where the free sheet's edges would lie"]}, "run_times": ["starting structure from the learned potential PET-MAD, 2 runs (92 to 105 atoms): 65 to 76 s each on 16 vCPUs (AMD EPYC).", "r²SCAN+rVV10 relaxation in our DFT code (92 atoms): 458 s on 16 vCPUs (AMD EPYC).", "r²SCAN+rVV10 single point in our DFT code, 2 runs (92 to 105 atoms): 131 to 456 s each on 60 vCPUs (AMD EPYC).", "r²SCAN+rVV10 single points on the whole and its two parts in our DFT code (92 atoms): 368 s on 16 vCPUs (Intel Xeon).", "r²SCAN+rVV10 relaxation in our DFT code (105 atoms): 405 s on 60 vCPUs (AMD EPYC).", "r²SCAN+rVV10 single points on the whole and its two parts in our DFT code (105 atoms): 196 s on 60 vCPUs (AMD EPYC)."]}